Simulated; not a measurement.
{"formula": "Ti5Rh6Al", "space_group": "Immm", "property": "magnetic moments under pressure", "method": {"name": "r²SCAN, from cells of slightly less and more volume with the shape and atoms relaxed, at 0 K", "program": "dft", "known_error": "In our tests of r²SCAN on three strongly magnetic metals, the net moment's fall with pressure was within 12% of the measured one in two of them, but three times too small in YFe₂, and in 29 crystals whose d ln m/d ln V was 1 or more, another meta-GGA found no magnetic order in half, and typically differed by a factor of two in the rest."}, "notes": ["The remaining notes are on the crystal's structure and ground state.", "r²SCAN can give a metal moments that are too large, or that the real one lacks, and can choose the wrong order."], "caution": "Some of these results are doubtful; see the notes after them.", "values": {"log_moment_slope_with_log_volume": 1.14, "hydrostatic_bulk_modulus_GPa": 207}, "structure": {"cell": {"a": 4.168, "b": 6.744, "c": 12.367}, "sites": [["Ti", "2a", 0, 0, 0], ["Ti", "4i", 0, 0, 0.3269], ["Ti", "4j", 0.5, 0, 0.1521], ["Rh", "4h", 0, 0.2256, 0.5], ["Rh", "8l", 0, 0.2648, 0.1679], ["Al", "2d", 0.5, 0, 0.5]], "relaxed_in": "r²SCAN", "starting_structure": "a calculated one from the Alexandria database"}, "ground_state": {"method": "r²SCAN", "program": "dft", "energy_above_hull_meV_per_atom": 14, "magnetic_order": "antiferromagnetic", "kind_of_order_is_decided_in_this_method": false}, "notes_on_the_results": {"notes": ["With 2% less and more volume (steps of 0.02 in ln V), and the shape and atoms relaxed, in the same magnetic order, the pressure changes by +4.32 and −3.95 GPa, which is a bulk modulus of 207 GPa. Each 1% of volume changes a by 0.34%, b by 0.32% and c by 0.34%.", "The integral of the spin density's size, which is 0.15 μB per atom, changes by −2.29% when squeezed and by +2.27% when stretched, so d ln m/d ln V is 1.14.", "Its elastic constants didn't settle whether the structure is mechanically stable, and these results are for it with its symmetry kept.", "The remaining notes are on the crystal's structure and ground state.", "The magnetic order is undecided, since the lowest states are too close to rank with confidence."]}, "run_times": {"this_property": ["r²SCAN relaxation in a fixed cell, 6 runs (24 atoms, 270 k-points, spin-polarised): from 56 s to 1.8 min (both of those: 4 steps) on 16 vCPUs, summing to 7.5 min."]}}